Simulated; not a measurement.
{"property": "XPS core-level shifts at a defect", "host": "bulk 2H-MoS₂", "formula": "MoS2", "space_group": "P6_3/mmc", "defect": "O on a site of S next to Se on a site of S", "symbol": "O_S–Se_S(0)", "charge": 0, "series": ["Core-level shifts of O in bulk 2H-MoS₂", "Core-level shifts of Se in bulk 2H-MoS₂", "Core-level shifts of the host's atoms around a guest on a site of S next to Se on a site of S in bulk 2H-MoS₂"], "method": "Every value is calculated by DFT, and not measured, in the plane-wave PAW program VASP 6.6.1. The cell has 120 sites, on the measured lattice (Physical Review B 65, 0921051, 2002), with one mean-value k-point, a cutoff of 410 eV and the PAW files Mo_sv, O, S_GW and Se_GW. The start is the lowest state of this charge in an earlier search of many sites, shapes and spins, in r²SCAN and HSE06. Its relaxation is in the meta-GGA r²SCAN, as a closed shell. That state's bonds, charges and core levels are used to choose at most three atoms, within 5.5 Å of the defect. On that structure, r²SCAN, the screened hybrid HSE06 and the GGA PBEsol give each one's binding energy as the difference of two total energies (ΔSCF), without and with a whole core hole. Its electron leaves the cell, the valence electrons relax, and the atoms and the other core electrons are held. The hole has no spin, and there is no spin–orbit coupling. Such an energy holds a constant of the PAW file, so only its shift is given, from a reference in the same supercell. Our own code aligns each cell with the perfect one by its far atoms' core levels, and takes out the potential of a charged defect's images, as Kumagai and Oba's point charges (Phys. Rev. B 89, 195205) in the crystal's calculated static permittivity. Bader charges are from critic2, with the smooth valence density summed in the whole density's basins, so they can differ from all-electron ones. The warm-ups start from neutral atoms' density, which in a charged cell draws a harmless warning from VASP's mixer (BRMIX).", "definitions": "A positive shift is to a higher binding energy. It's that between two peaks of one sample, with one Fermi level, in the limit of few defects. A defect that moves the Fermi level also moves all the peaks together, which isn't counted. A charged defect's own potential is counted, with no screening by free carriers or by a nearby defect of the other sign. The initial-state part is from the Kohn–Sham core level in the ground state, and the screening part is the rest, which is negative where the electrons screen the hole better than at the reference. The final state is the one that an SCF with a closed shell reached, and there are no satellites, widths or intensities. Few atoms lie beside a dilute defect, so a shift doesn't show that its peak could be seen. A small v is a vacancy.", "lab_check": "This method missed its lab check, whose mark was a mean miss of 25%. On 36 shifts of a host's atom with one or two known bonds changed, r²SCAN's mean miss was 0.63 eV, or 56% of the measured shifts' mean size (59% in HSE06 and 52% in PBEsol). Of the 34 that were measured at 0.3 eV or more, it gave 33 the right sign and 1 almost no shift, but it gave the smaller shift of Si–H in silicon the wrong sign. All are lines of O, C, Si, Ge or As, so no metal's line was checked, and none was measured at a lone defect in a bulk crystal. They are of the same bond at a surface, at an interface or in a film, where its strain, screening and charge differ. Our shift was too large in 13 of the 14 where our defect was charged (mostly O–H), and too small in 15 of the 22 where it was neutral. On 6 shifts between two forms of a guest, mostly in heavily doped or implanted samples, r²SCAN's mean miss was 2.55 eV (89%), with every sign right. Most of that miss is from two shifts in SiO₂ between forms of opposite charge, which it made about 2.5 times too large.", "known_error": "In our tests in r²SCAN, a cell about twice as large moved 35 shifts at 16 charged defects by a mean 0.02 eV (1.5% of their mean size) and at most 0.08, and 12 shifts at 6 neutral ones by a mean 0.04 eV (6%) and at most 0.15, at a deep defect in silicon. A cutoff of 600 eV with harder PAW files for the light elements moved 20 shifts by a mean 0.01 eV (0.7%). Like atoms' core levels in the perfect cells differ by up to 0.04 eV, and mostly by under 0.01, so a shift of under 0.1 eV means little. Searching 61 defects again, with three times the random moves, found a lower state at 7 of their 183 stable charges (4%).", "notes": ["In our test on one pair of gas molecules, the frozen core of this PAW file for Mo made the Mo 3d shift 7% larger than all-electron ΔSCF's in PySCF."], "lines": [{"line": "O 1s", "atom": "O1", "which": "the defect's own O", "neighbours_in_r²SCAN": "3 Mo at 2.06 to 2.07 Å", "Bader_charge_in_r²SCAN_e": -1.04, "against": "the line of O_S(0) in the same crystal", "shift_eV": {"r²SCAN": 0.01, "HSE06": 0.01, "PBEsol": 0.01}, "agreement_between_methods": "The three methods agree that it's within 0.1 eV of zero. They span 0.00 eV.", "parts_in_r²SCAN_eV": {"initial_state": 0.0, "screening": 0.01}, "alignment_and_images_included_in_r²SCAN_eV": 0.0, "reference_sites_in_r²SCAN": [{"neighbours": "3 Mo at 2.06 to 2.07 Å", "Bader_charge_e": -1.03}]}, {"line": "Se 3d", "atom": "Se2", "which": "the defect's own Se", "neighbours_in_r²SCAN": "3 Mo at 2.51 to 2.54 Å, 5 S at 3.12 to 3.23 Å and 1 O at 3.19 Å", "Bader_charge_in_r²SCAN_e": -0.42, "against": "the line of Se_S(0) in the same crystal", "shift_eV": {"r²SCAN": -0.04, "HSE06": -0.04, "PBEsol": -0.04}, "agreement_between_methods": "The three methods agree that it's within 0.1 eV of zero. They span 0.00 eV.", "parts_in_r²SCAN_eV": {"initial_state": -0.04, "screening": 0.0}, "alignment_and_images_included_in_r²SCAN_eV": -0.06, "reference_sites_in_r²SCAN": [{"neighbours": "3 Mo at 2.52 Å and 7 S at 3.19 to 3.23 Å", "Bader_charge_e": -0.41}]}, {"line": "Mo 3d", "atom": "Mo4", "which": "the Mo whose bonds the defect changes most, or one of several such, which is on or near a site of its own, 2.1 Å from the nearest part of the defect", "neighbours_in_r²SCAN": "1 O at 2.06 Å, 4 S at 2.39 to 2.41 Å and 1 Se at 2.52 Å", "Bader_charge_in_r²SCAN_e": 1.35, "against": "the line of Mo in the perfect crystal", "shift_eV": {"r²SCAN": 0.17, "HSE06": 0.18, "PBEsol": 0.16}, "agreement_between_methods": "The three methods agree on the sign. They span 0.02 eV, or 12% of their mean size.", "parts_in_r²SCAN_eV": {"initial_state": 0.19, "screening": -0.02}, "alignment_and_images_included_in_r²SCAN_eV": -0.06, "reference_sites_in_r²SCAN": [{"neighbours": "6 S at 2.40 Å", "Bader_charge_e": 1.26}]}], "structure_in_r²SCAN": {"shape": "One O lies 0.51 Å from a 3-fold site of S, with 3 Mo at 2.06 to 2.07 Å. One Se lies on a 3-fold site of S, with 3 Mo at 2.51 to 2.54 Å, 5 S at 3.12 to 3.23 Å and 1 O at 3.19 Å. Those two atoms are 3.19 Å apart.", "largest_force_eV_per_Å": 0.02, "triplet_above_the_closed_shell_at_this_structure_and_k_point_eV": 1.26, "nearest_and_most_shifted_atoms": {"columns": "atom, x, y and z (Å from the defect's middle), Bader charge (e), and initial-state shift (eV; Mo 3d, O 1s, S 2p and Se 3d) from its own site in the perfect crystal, or for one of the defect's own atoms from its reference", "rows": ["O1 1.559 -0.001 0.328 -1.04 +0.00", "Se2 -1.559 0.002 -0.328 -0.42 -0.04", "Mo3 3.071 0.876 1.421 +1.39 +0.24", "Mo4 0.044 0.885 1.410 +1.35 +0.19", "Mo5 1.548 -1.758 1.418 +1.39 +0.23", "Mo6 -1.610 -1.843 1.376 +1.21 -0.05", "Mo7 -3.215 0.926 1.357 +1.22 -0.05", "S8 1.548 -0.002 3.062 -0.61 -0.05", "S9 -0.002 2.702 -0.170 -0.64 -0.02", "S10 0.003 -2.712 -0.168 -0.64 -0.03", "S11 4.656 0.001 -0.167 -0.63 -0.04", "S12 3.105 2.688 -0.167 -0.63 -0.04", "S13 3.099 -2.696 -0.167 -0.63 -0.04", "S14 -3.203 -2.749 -0.180 -0.64 +0.01", "S15 -3.208 2.752 -0.193 -0.64 +0.02", "S16 -1.615 0.013 2.898 -0.64 +0.03"]}, "references": {"O_S(0)": "One O lies 0.50 Å from a 3-fold site of S, with 3 Mo at 2.06 to 2.07 Å.", "Se_S(0)": "One Se lies on a 3-fold site of S, with 3 Mo at 2.52 Å and 7 S at 3.19 to 3.23 Å."}, "primitive_cell_Å": ["3.1690 0.0000 0.0000", "-1.5845 2.7444 0.0000", "0.0000 0.0000 12.3240"], "supercell_matrix": [[4, 0, 0], [0, -1, -1], [3, 5, 0]], "nearest_image_Å": 12.7}, "run_times": ["r²SCAN relaxation in VASP, with core levels and a triplet's single point, 3 runs (120 atoms): 530 to 614 s each on 16 vCPUs (AMD EPYC).", "r²SCAN relaxation of the perfect cell in VASP, with core levels (120 atoms): 295 s on 16 vCPUs (AMD EPYC).", "r²SCAN single point in VASP, and its Bader charges in critic2, 4 runs (120 atoms): 214 to 639 s each on 16 vCPUs (AMD EPYC, Intel Xeon).", "r²SCAN single points without a core hole and with each, in VASP, from a semilocal warm-up, 5 runs (120 atoms): 505 to 1,138 s each on 16 vCPUs (AMD EPYC, Intel Xeon).", "HSE06 single point without a core hole, in VASP, from a semilocal warm-up, 4 runs (120 atoms): 1,136 to 1,520 s each on 16 vCPUs (AMD EPYC, Intel Xeon).", "HSE06 single point with a core hole, in VASP, from a semilocal warm-up, 7 runs (120 atoms): 1,043 to 1,817 s each on 16 vCPUs (AMD EPYC, Intel Xeon).", "PBEsol single points without a core hole and with each, in VASP, from a semilocal warm-up, 5 runs (120 atoms): 191 to 604 s each on 16 vCPUs (AMD EPYC, Intel Xeon).", "PBEsol single point without a core hole, in VASP, from a semilocal warm-up (120 atoms): 118 s on 16 vCPUs (AMD EPYC)."]}